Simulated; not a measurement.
{"formula": "Sc3Ti2TaN6", "space_group": "C2/m", "property": "plasma frequency and Fermi velocity", "method": {"name": "r²SCAN", "program": "The DFT code and BoltzTraP2 26.3.1", "known_error": "In our tests on 28 metals, its plasma frequencies missed the measured ones by 13% in the median and were mostly too high, most of all in the magnets Fe and FeSn, at 1.7 and 2.6 times the measured."}, "notes": ["BoltzTraP2 interpolated the bands from 3757 irreducible k-points. The sums over the Fermi surface are at 300 K, without spin–orbit coupling. The plasma frequency is Drude's, unscreened. All electrons are taken to have one mean free path λ, which isn't calculated. Correlations that make electrons heavier are left out."], "structure": {"cell": {"a": 5.343, "b": 9.257, "c": 5.393, "beta": 109.27}, "sites": [["Sc", "2a", 0, 0, 0], ["Sc", "4g", 0, 0.3317, 0], ["Ti", "4h", 0, 0.167, 0.5], ["Ta", "2d", 0, 0.5, 0.5], ["N", "4i", 0.2462, 0, 0.7386], ["N", "8j", 0.2462, 0.3332, 0.7382]], "relaxed_in": "r²SCAN", "starting_structure": "a calculated one from the Alexandria database"}, "values": {"plasma_frequency_eV": 5.54, "rms_fermi_velocity_1e5_m_per_s": 5.97, "resistivity_times_mean_free_path_1e-16_ohm_m2": 10.2, "lowest_plasma_frequency_eV": 5.19, "highest_plasma_frequency_eV": 5.74, "resistivity_times_mean_free_path_along_best_axis_1e-16_ohm_m2": 9.6, "resistivity_times_mean_free_path_along_worst_axis_1e-16_ohm_m2": 11.5}, "ground_state": {"method": "r²SCAN", "program": "dft", "energy_above_hull_meV_per_atom": 35, "magnetic_order": "none"}, "notes_on_the_results": {"notes": ["The plasma frequency is 5.74 eV at 7° from the normal to the bc plane, 5.68 along b and 5.19 at 7° from c, with a root mean square of 5.54. On their own k-mesh, these sums have 0.35 states per eV and atom at the Fermi level.", "The resistivity times λ is 9.60 × 10⁻¹⁶ Ω m² at 6° from the normal to the bc plane, 9.74 along b and 11.5 at 6° from c, with a harmonic mean of 10.2."]}, "run_times": {"this_property": ["r²SCAN single point with band energies, 9 runs (12 atoms, 360 k-points): from 8 s (bands at 165 k-points) to 27 s (bands at 1,241 k-points) on 16 vCPUs, summing to 2.7 min.", "BoltzTraP2, band interpolation and Boltzmann transport, 3 runs (12 atoms, 5 bands): from 6 s (165 irreducible k-points) to 14 s (1,241 irreducible k-points) on 4 vCPUs (AMD EPYC), summing to 27 s.", "BoltzTraP2, band interpolation and Boltzmann transport (12 atoms, 5 bands, 3,757 irreducible k-points): 31 s on 32 vCPUs (AMD EPYC).", "Together these used 62 vCPU-minutes."]}}